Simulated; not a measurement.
{"formula": "Sn2BiTe", "space_group": "I4_1/amd", "property": "plasma frequency and Fermi velocity", "method": {"name": "r²SCAN+rVV10", "program": "The DFT code and BoltzTraP2 26.3.1", "known_error": "In our tests on 28 metals, its plasma frequencies missed the measured ones by 13% in the median and were mostly too high, most of all in the magnets Fe and FeSn, at 1.7 and 2.6 times the measured."}, "notes": ["BoltzTraP2 interpolated the bands from 528 irreducible k-points. The sums over the Fermi surface are at 300 K, without spin–orbit coupling. The plasma frequency is Drude's, unscreened. All electrons are taken to have one mean free path λ, which isn't calculated. Correlations that make electrons heavier are left out."], "values": {"plasma_frequency_eV": 5.71, "rms_fermi_velocity_1e5_m_per_s": 8.97, "resistivity_times_mean_free_path_1e-16_ohm_m2": 14.6, "lowest_plasma_frequency_eV": 5.59, "highest_plasma_frequency_eV": 5.96, "resistivity_times_mean_free_path_along_best_axis_1e-16_ohm_m2": 13.6, "resistivity_times_mean_free_path_along_worst_axis_1e-16_ohm_m2": 15.2}, "structure": {"origin_choice": 2, "cell": {"a": 6.268, "c": 12.63}, "sites": [["Sn", "8e", 0, 0.25, 0.1235], ["Bi", "4a", 0, 0.75, 0.125], ["Te", "4b", 0, 0.25, 0.375]], "relaxed_in": "r²SCAN+rVV10", "starting_structure": "a calculated one from the Alexandria database"}, "ground_state": {"method": "r²SCAN+rVV10", "program": "dft", "energy_above_hull_meV_per_atom": 63, "magnetic_order": "none"}, "notes_on_the_results": {"notes": ["The plasma frequency is 5.59 eV in the ab plane and 5.96 along c, with a root mean square of 5.71. On their own k-mesh, these sums have 0.48 states per eV and atom at the Fermi level.", "The resistivity times λ is 15.2 × 10⁻¹⁶ Ω m² in the ab plane and 13.6 along c, with a harmonic mean of 14.6.", "The remaining notes are on the crystal's structure and ground state.", "The crystal's relaxation began in space group Pmna with 16 atoms in the primitive cell, and ended within 0.03 Å of the higher symmetry of space group I4_1/amd."]}, "run_times": {"this_property": ["r²SCAN+rVV10 single point with band energies (8 atoms, 200 k-points, bands at 38 k-points): 21 s on 4 vCPUs (Intel Xeon).", "r²SCAN+rVV10 single point with band energies, 6 runs (8 atoms, 200 k-points): from 9 s (bands at 89 k-points) to 35 s (bands at 320 k-points) on 16 vCPUs, summing to 2.4 min.", "BoltzTraP2, band interpolation and Boltzmann transport, 4 runs (8 atoms, 4 bands): from 10 s (38 irreducible k-points) to 16 s (528 irreducible k-points) on 4 vCPUs (AMD EPYC), summing to 51 s.", "Together these used 42 vCPU-minutes."]}}